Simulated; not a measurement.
{"formula": "Na2Ca2F7", "space_group": "P-4m2", "property": "relaxed structure and formation energy", "method": {"name": "r²SCAN", "program": "dft", "known_error": "On oxides and halides in our tests, it missed measured formation enthalpies by 0.07 eV per atom and volumes by 1% on average. Its competing phases and elements may have used any of our builds. Put on one zero, their energies agreed within 0.13 meV per atom in nine of ten, but about one magnetic run in fifty ended in another state."}, "notes": ["A learned potential took the relaxation's first steps, and DFT finished it. No distortion of lower symmetry was looked for, except any that an order of spins or orbitals brings, so the crystal may be unstable against one.", "The hull is built from a list of measured and predicted phases of these elements, in the same method. Most of those were relaxed by a learned potential and then loosely by DFT, which in a few left the potential's cell as it was.", "A label such as F1 counts that element's sites, in the structure's order.", "The formation energy is relative to bcc Na, fcc Ca and F₂ molecules.", "Our list of phases has no other structure of this formula, so none was compared.", "Where the moments lie on non-metals, the gap in r²SCAN can be far narrower than a hybrid functional's.", "r²SCAN can choose the wrong magnetic order, or give one to a crystal that really has none."], "caution": "Some of these results are doubtful; see the notes after them.", "values": {"formation_energy_eV_per_atom": -3.331, "energy_above_hull_meV_per_atom": 62, "cohesive_energy_eV_per_atom": 4.46, "band_gap_eV": 0.72, "gap_is_direct": true, "least_direct_gap_eV": 0.72, "density_g_per_cm3": 2.86, "volume_Å3_per_atom": 13.66, "magnetic_order": "ferromagnetic", "kind_of_order_is_decided_in_this_method": false, "net_moment_μB_per_formula_unit": 1.0, "dimensions_of_bonding": 3, "is_polar": false, "nearest_neighbours_Å": {"Na–F": 2.19, "F–F": 2.22, "Ca–F": 2.33}, "neighbours": {"Na": "6 F (2 at 2.19, 2 at 2.23 and 2 at 2.31 Å)", "Ca": "8 F (2 at 2.33, 2 at 2.38 and 4 at 2.39 Å) [CaF₈ cube]", "F1 and F2": "4 Ca at 2.39 Å", "F3": "2 F at 2.22 Å and 4 Na at 2.31 Å", "F4": "2 Na at 2.19 Å and 2 Ca at 2.38 Å", "F5": "1 F at 2.22 Å, 2 Na at 2.23 Å and 2 Ca at 2.33 Å"}, "shortest_distances_of_other_pairs_Å": {"Na–Ca": 3.6, "Na–Na": 3.68, "Ca–Ca": 3.88}, "lowest_mixture_of_other_formulas": [{"formula": "CaF2", "space_group": "Fm-3m", "share_of_atoms": 0.545, "formation_energy_eV_per_atom": -4.245, "structure_is_from": "the Materials Project"}, {"formula": "NaF", "space_group": "Fm-3m", "share_of_atoms": 0.364, "formation_energy_eV_per_atom": -2.951, "structure_is_from": "the Materials Project"}, {"formula": "F2", "space_group": "C2/c", "share_of_atoms": 0.091, "formation_energy_eV_per_atom": -0.048, "structure_is_from": "the Materials Project"}], "energy_above_that_mixture_meV_per_atom": 62}, "structure": {"cell": {"a": 3.955, "c": 9.609}, "sites": [["Na", "2g", 0, 0.5, 0.3757], ["Ca", "2g", 0, 0.5, 0.8599], ["F", "1a", 0, 0, 0], ["F", "1b", 0.5, 0.5, 0], ["F", "1c", 0.5, 0.5, 0.5], ["F", "2e", 0, 0, 0.2782], ["F", "2f", 0.5, 0.5, 0.2692]], "relaxed_in": "r²SCAN", "before_relaxation": {"source": "a calculated one from the Alexandria database", "space_group": "P-4m2", "cell": {"a": 4.009, "c": 9.889}, "sites": [["Na", "2g", 0, 0.5, 0.3732], ["Ca", "2g", 0, 0.5, 0.8607], ["F", "1a", 0, 0, 0], ["F", "1b", 0.5, 0.5, 0], ["F", "1c", 0.5, 0.5, 0.5], ["F", "2e", 0, 0, 0.2716], ["F", "2f", 0.5, 0.5, 0.2632]]}}, "notes_on_the_results": {"notes": ["The lowest orders that were compared lie within 1 meV per magnetic atom of each other, so in this method the crystal would order only below about 10 K, if at all, unless other pairs of spins couple more strongly.", "Through its 6 F, Na shares edges with 2 Na and 4 Ca, and corners with 6 Na (Na–F–Na 106 to 129°). Through its 8 F, Ca shares edges with 4 Na and 8 Ca.", "The magnetic order is undecided, since the lowest states are too close to rank with confidence.", "The gap depends on the order: in r²SCAN and on the same k-points, another state, with opposed spins and no net moment, has a gap that is 0.06 eV wider.", "The band gap is direct, at Z. Both edges of the gap belong to the minority spin."]}, "run_times": {"relaxation_and_ground_state": ["The learned potential PET-MAD, first guess at the structure, which DFT may not use (11 atoms): 8 s on 4 vCPUs (AMD EPYC).", "r²SCAN single point, 12 runs: from 7 s (11 atoms, 100 k-points, light settings) to 33 s (22 atoms, 64 k-points, spin-polarised, light settings) on 4 vCPUs (Intel Xeon), summing to 4.4 min.", "r²SCAN single point, 2 runs (22 atoms, 128 k-points, spin-polarised): 9 to 24 s each on 16 vCPUs (Intel Xeon).", "r²SCAN relaxation, 2 runs (11 atoms, spin-polarised): 7 s (128 k-points, 2 steps) and 31 s (256 k-points, 8 steps) on 16 vCPUs (Intel Xeon).", "r²SCAN single point with band energies (11 atoms, 256 k-points, bands at 102 k-points, spin-polarised): 18 s on 16 vCPUs (Intel Xeon).", "r²SCAN single point with band energies, 2 runs (11 atoms, 256 k-points, spin-polarised): 25 s (bands at 14 k-points) and 39 s (bands at 9 k-points) on 4 vCPUs (Intel Xeon).", "Together these used 46 vCPU-minutes."]}}